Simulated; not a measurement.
{"formula": "In4Se3", "space_group": "Pnnm", "property": "point defect", "of": {"defect": "As on Se's site", "site": ["Se", "4g", 0.3484, 0.0957, 0]}, "method": {"name": "DD-RSH-CAM supercell at one k-point, with the atoms held where r²SCAN+rVV10 left them after a search in PBEsol, and corrected for its size", "program": "VASP 6.6.1, with our DFT code for the band gap and the permittivities, and pydefect 0.10.1 for the correction", "known_error": "Four deep acceptors' levels were 0.4 to 1.2 eV deeper than measured."}, "notes": ["Those differ slightly, which adds to the error of any difference between the runs, and can by itself fail a check.", "Only the nearest neighbours are listed, so longer bonds may be left out.", "A shallow level's depth isn't the hybrid's own, since the model takes its mass and permittivity from the study in r²SCAN."], "caution": "Some of these results are doubtful; see the notes after them.", "structure": {"cell": {"a": 12.369, "b": 15.302, "c": 4.099}, "sites": [["In", "4g", 0.0251, 0.1865, 0], ["In", "4g", 0.1048, 0.4253, 0], ["In", "4g", 0.1434, 0.0327, 0], ["In", "4g", 0.1607, 0.7099, 0], ["Se", "4g", 0.3432, 0.4241, 0], ["Se", "4g", 0.3484, 0.0957, 0], ["Se", "4g", 0.3609, 0.7704, 0]], "relaxed_in": "r²SCAN+rVV10", "starting_structure": "a calculated one from the Materials Project"}, "values": {"host_band_gap_eV": 0.59, "stable_charges": [0, -1], "transition_levels": [{"charges": "0/-1", "above_valence_band_eV": 0.0, "below_conduction_band_eV": 0.59, "kind": "shallow acceptor"}]}, "ground_state": {"method": "r²SCAN+rVV10", "program": "our DFT code", "energy_above_hull_meV_per_atom": 9, "magnetic_order": "none"}, "notes_on_the_results": {"notes": ["Charges from +1 to −1 were calculated, in a supercell of 84 atoms whose images lie 12.3 Å apart. There, at one mean-value k-point, away from Γ, VASP relaxed ten defect structures with PBEsol, and then, with r²SCAN+rVV10, the best at each charge that the defect held. A relaxation stops, often at its first step in the second functional, once it is predicted to gain under 4 meV more in the first or 8 meV in the second, and that gain is counted. One that runs out of steps may have up to 50 meV left. The size correction (after Kumagai and Oba) uses a static permittivity of 22 to 31 by axis, from our DFT code's perturbation theory with r²SCAN. That functional gives this crystal a direct gap of only 0.44 eV, so the permittivity is a rough one, from a coarse k-mesh that avoids the points of high symmetry. Of three sites it is on the one that is lowest at a charge of −1, by 0.07 and 0.22 eV in PBEsol. Its other charges were started only there, and on another site its levels may differ.", "VASP then ran DD-RSH-CAM on two of the defect's structures and on the perfect cell, with the atoms held. Those are the states that were stable in r²SCAN or might become so, and the hybrid hasn't tested any other charge. The valence-band top is the perfect cell's highest level, moved by r²SCAN's step from its k-point to the true top, and the gap of 0.6 eV is DD-RSH-CAM's by our DFT code. DD-RSH-CAM's share of exact exchange falls from 100% at short range to 8% at long range, which is the inverse of the crystal's electronic permittivity, and is half way between at 0.4 Å.", "As the Fermi level rises through the gap, the defect's charge goes from 0 to −1. (0/−1) is shallow: no deeper state of its hole was found, and a hydrogen-like model with a calculated band mass of 0.29 free-electron masses binds it by under 0.01 eV. No positive state was found to be stable in the gap.", "Counting from the valence-band top, the study from r²SCAN+rVV10's energies, in HSE06's gap of 0.6 eV, has (0/−1) shallow, under 0.01 eV from the valence-band top by a hydrogen-like model.", "At a charge of −1, it has 5 In at 2.65 to 3.17 Å, where Se had 4 In at 2.70 to 3.37 Å.", "In DD-RSH-CAM some of the charge is in a band at a charge of 0, so that state is left out.", "These further numbers aren't settled. A state at a charge of 0 isn't counted, since some of the charge is in a band. If it is counted, then by DD-RSH-CAM's own states, at 0 and −1, (0/−1) lies 0.03 eV inside the valence band. The energy of so spread a hole depends on the cell. At its one k-point, the perfect crystal's highest filled level lies 0.27 eV below the valence-band top, and the hole gains up to 0.11 eV by exchange with itself.", "The remaining notes are on the crystal's structure and ground state.", "In r²SCAN+rVV10, a gap as narrow as this crystal's is often half the real one, or less."]}, "run_times": {"this_property": ["Our DFT code, r²SCAN DFPT permittivity and Born charges with their ground state (28 atoms, 60 k-points, further k-points of its own for the field's response): 8.3 min on 16 vCPUs (Intel Xeon).", "Our DFT code, RPA@r²SCAN dielectric matrix at one q-point with its ground state (28 atoms, 2 k-points, 3,236 empty bands, 100 eV screening cutoff): 5.5 min on 16 vCPUs (AMD EPYC).", "Our DFT code, DD-RSH-CAM single point (28 atoms, 12 k-points): 4.2 min on 32 vCPUs (AMD EPYC).", "Our DFT code, DD-RSH-CAM's screened stand-in single point with band energies (28 atoms, 12 k-points, bands at 3 k-points): 8.7 min on 32 vCPUs (Intel Xeon).", "Our DFT code, r²SCAN single point (28 atoms, 12 k-points): 23 s on 4 vCPUs (AMD EPYC).", "Our DFT code, r²SCAN single point (28 atoms, 60 k-points): 19 s on 16 vCPUs (AMD EPYC).", "Our DFT code, r²SCAN single point with band energies, 4 runs (28 atoms, 32 k-points): from 16 s (bands at 7 k-points) to 42 s (bands at 70 k-points) on 16 vCPUs (AMD EPYC), summing to 95 s.", "Our DFT code, r²SCAN single point with band energies (28 atoms, 24 k-points, bands at 4 k-points): 49 s on 4 vCPUs (Intel Xeon Platinum 8488C).", "Our DFT code, HSE06 single point with band energies (28 atoms, 12 k-points, bands at 3 k-points): 3.5 min on 32 vCPUs (Intel Xeon).", "Our DFT code, r²SCAN DFPT permittivity and Born charges with their ground state (28 atoms, 12 k-points): 12 min on 16 vCPUs (AMD EPYC).", "Our DFT code, r²SCAN DFPT Γ-point phonons with their ground state (28 atoms, 12 k-points): 4.1 min on one H100 GPU.", "pydefect, finite-size charge corrections, 10 runs: 3 to 4 s each on 4 vCPUs, summing to 34 s.", "Its runs, timed or not, include those on the perfect crystal, and the semilocal search for the defect's structures."]}}